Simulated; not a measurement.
{"formula": "Fr2NiBr5", "space_group": "I4mm", "property": "electric field gradients and quadrupole couplings", "method": {"name": "r²SCAN+U+rVV10 (U = 2.4 eV on Ni)", "program": "our DFT code", "known_error": "In our tests on 74 crystals, none a known magnet or with a U, 83 quadrupole couplings lay typically 10% from the measured ones, but small ones can be far off, and in four salts with nearly degenerate d orbitals Fe's Mössbauer splittings were mostly 1.6 to 3 times too large."}, "notes": ["The gradients are for atoms at rest. Vzz is the tensor's principal value of largest size. A coupling is the size of eQVzz/h, for the isotope's tabulated quadrupole moment Q (Stone, IAEA, INDC(NDS)-0833, 2021). A site's number counts its element's sites in the structure's order.", "The gradient at Ni is less sure than the known error says. In our repeats of gradients over 0.3 × 10²¹ V/m² that passed our other checks, our DFT code's and VASP's sizes differed by over a quarter at 17 of 48 sites of Ni and 12 of 44 of Ir, against 4% of all others.", "We haven't compared a gradient at Fr with measurement, so the known error doesn't cover it.", "The gradients are those of the magnetic state, whose order, uneven filling of the orbitals or slight distortion can give a site a gradient or an asymmetry that the structure's symmetry forbids. Where it makes a site's atoms differ, the largest is given. An NQR line leaves out the hyperfine field of that order, which would split it.", "The values leave out spin–orbit coupling.", "The remaining notes are on the crystal's structure and ground state.", "Nearly all the compounds of Fr from which the hull is built are copies of like elements' compounds, so a missing competing phase is likelier than usual.", "In our tests on five chlorides and bromides, the gap in r²SCAN with a U was up to 1.5 eV too narrow.", "With spin–orbit coupling a gap in r²SCAN+U+rVV10 is usually too narrow, so it needn't be nearer the real one than the gap without.", "r²SCAN+U+rVV10 can choose the wrong magnetic order, or give one to a crystal that really has none."], "caution": "The crystal's structure or ground state is in some doubt; see the notes after the results.", "structure": {"cell": {"a": 7.588, "c": 10.429}, "sites": [["Fr", "4b", 0, 0.5, 0], ["Ni", "2a", 0, 0, 0.2153], ["Br", "2a", 0, 0, 0.9782], ["Br", "8c", 0.2221, 0.2221, 0.2513]], "relaxed_in": "r²SCAN+U+rVV10 (U = 2.4 eV on Ni)", "starting_structure": "a guess, made by putting other elements into another crystal's structure, with its cell estimated from like compounds, by learned potentials and a fit to DFT's volumes"}, "values": {"sites": {"Fr": {"Vzz_1e21_V_per_m2": 13.9, "asymmetry": 0.01}, "Ni": {"Vzz_1e21_V_per_m2": 2.88, "asymmetry": 0.0, "isotope": "61Ni", "quadrupole_coupling_size_MHz": 11.3, "highest_NQR_line_MHz": 5.63}, "Br1": {"Vzz_1e21_V_per_m2": 26.4, "asymmetry": 0.0, "Vzz_axis": "along c (towards a neighbouring Ni)", "isotope": "79Br", "quadrupole_coupling_size_MHz": 197, "highest_NQR_line_MHz": 98.3}, "Br2": {"Vzz_1e21_V_per_m2": 42.1, "asymmetry": 0.22, "Vzz_axis": "towards a neighbouring Ni", "isotope": "79Br", "quadrupole_coupling_size_MHz": 314, "highest_NQR_line_MHz": 158}}}, "ground_state": {"method": "r²SCAN+U+rVV10", "program": "our DFT code", "energy_above_hull_meV_per_atom": 106, "magnetic_order": "ferromagnetic"}, "notes_on_the_results": {"notes": ["By Löwdin's projections, Br1's p orbital along the axis of Vzz holds 1.71 electrons, and the two across it 1.93 each on average; Br2's p orbital along the axis of Vzz holds 1.60 electrons, and the two across it 1.95 each on average. These counts move charge from anions to cations, so they compare only between sites with like neighbours, and to about 0.03 electron. In our tests such counts followed large changes of a gradient, but not always those of about 10%.", "The remaining notes are on the crystal's structure and ground state.", "The electrons with a U may settle in several states, and this is the lowest that a search found in this cell."]}, "run_times": {"this_property": ["Our DFT code, r²SCAN+U+rVV10 single point with electric field gradients (8 atoms, 256 k-points, spin-polarised): 49 s on 16 vCPUs (Intel Xeon).", "Our DFT code, r²SCAN+U+rVV10 single point (8 atoms, 256 k-points, spin-polarised): 68 s on 16 vCPUs (Intel Xeon).", "Together these used 31 vCPU-minutes."]}}